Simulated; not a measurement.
{"formula": "MgFe2Al9", "space_group": "P6/mmm", "property": "electric field gradients and quadrupole couplings", "method": {"name": "r²SCAN", "program": "dft", "known_error": "In our tests on 74 crystals, none a known magnet or with a U, 83 quadrupole couplings lay typically 10% from the measured ones, but small ones can be far off, and in four salts with nearly degenerate d orbitals Fe's Mössbauer splittings were mostly 1.6 to 3 times too large."}, "notes": ["The gradients are for atoms at rest. Vzz is the tensor's principal value of largest size. A coupling is the size of eQVzz/h, for the isotope's tabulated quadrupole moment Q (Stone, IAEA, INDC(NDS)-0833, 2021). A site's number counts its element's sites in the structure's order.", "The remaining notes are on the crystal's structure and ground state.", "r²SCAN puts the magnetic metals Cr, Fe and Co too low in energy beside many of their compounds, so one that has been made can seem unstable, most of all where that element is among its competing phases.", "r²SCAN can give a metal moments that are too large, or that the real one lacks, and can choose the wrong order."], "caution": "Some of these results are doubtful; see the notes after them.", "structure": {"cell": {"a": 8.236, "c": 3.268}, "sites": [["Mg", "1a", 0, 0, 0], ["Fe", "2c", "1/3", "2/3", 0], ["Al", "3f", 0.5, 0, 0], ["Al", "6m", 0.1987, 0.3974, 0.5]], "relaxed_in": "r²SCAN", "starting_structure": "a guess, made by putting other elements into another crystal's structure, and relaxing or resizing it with learned potentials"}, "values": {"sites": {"Mg": {"Vzz_1e21_V_per_m2": 0.11, "asymmetry": 0.02, "isotope": "25Mg", "quadrupole_coupling_size_MHz": 0.515, "highest_NQR_line_MHz": 0.155}, "Fe": {"Vzz_1e21_V_per_m2": 4.19, "asymmetry": 0.06}, "Al1": {"Vzz_1e21_V_per_m2": -5.81, "asymmetry": 0.1, "Vzz_axis": "at right angles to c (towards a neighbouring Fe)", "isotope": "27Al", "quadrupole_coupling_size_MHz": 20.6, "highest_NQR_line_MHz": 6.17}, "Al2": {"Vzz_1e21_V_per_m2": 0.53, "asymmetry": 0.91, "Vzz_axis": "along c", "isotope": "27Al", "quadrupole_coupling_size_MHz": 1.86, "highest_NQR_line_MHz": 0.5}}}, "ground_state": {"method": "r²SCAN", "program": "dft", "energy_above_hull_meV_per_atom": 60, "magnetic_order": "antiferromagnetic"}, "notes_on_the_results": {"notes": ["By Löwdin's projections, Al1's p orbital along the axis of Vzz holds 0.89 electrons, and the two across it 0.63 each on average; Al2's p orbital along the axis of Vzz holds 0.71 electrons, and the two across it 0.80 each on average. These counts move charge from anions to cations, so they compare only between sites with like neighbours, and to about 0.03 electron. In our tests such counts followed large changes of a gradient, but not always those of about 10%.", "At Mg and Fe, a coarser mesh of k-points may change the gradient by up to a quarter, or by 0.04 × 10²¹ V/m² where it is small.", "The gradients are those of the magnetic state, whose order, uneven filling of the orbitals or slight distortion can give a site a gradient or an asymmetry that the structure's symmetry forbids. Where it makes a site's atoms differ, the largest is given. Vzz runs from −5.81 to −5.63 at Al1. An NQR line leaves out the hyperfine field of that order, which would split it.", "Where the asymmetry is near 1, Vzz's sign and axis say little."]}, "run_times": {"this_property": ["r²SCAN single point with electric field gradients, 2 runs (24 atoms, spin-polarised): 29 s (240 k-points) and 59 s (504 k-points) on 16 vCPUs (AMD EPYC).", "r²SCAN single point (24 atoms, 288 k-points, spin-polarised): 54 s on 16 vCPUs (AMD EPYC).", "Together these used 38 vCPU-minutes."]}}